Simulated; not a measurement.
{"formula": "KCO2N6", "space_group": "P-1", "property": "effective masses", "method": {"name": "r²SCAN without spin–orbit coupling or phonons, as the bare bands' conductivity masses, averaged over each edge's carriers at 300 K", "program": "The DFT code and BoltzTraP2 26.3.1"}, "notes": ["A carrier's mass is the harmonic mean over directions.", "The distance to the next band is the least at one k-point, among the states within 0.1 eV of the edge.", "Values are capped at 50 mₑ. A heavier mass is only rough, and the interpolation's noise can make it far too light.", "Coordinates of k are in the reciprocal axes of the conventional cell.", "The remaining notes are on the crystal's structure and ground state.", "The gap in r²SCAN is typically 20 to 30% too narrow, by our tests."], "caution": "Some of these results are doubtful; see the notes after them.", "values": {"electron_mass_mₑ": 3.6, "electron_masses_by_direction_mₑ": {"at 2° from [110]": 2.0, "at 18° from [1−10]": 3.4, "at 6° from the normal to the ab plane": 18}, "electron_density_of_states_mass_mₑ": 3.7, "effective_density_of_conduction_states_at_300_K_per_cm3": 1.8e+20, "conduction_bottom_at": "zone-boundary point k = (0.5, 0, −0.5)", "distance_to_the_next_conduction_band_eV": 0.73, "hole_mass_mₑ": 3.4, "hole_masses_by_direction_mₑ": {"at 6° from [101]": 1.6, "at 29° from a": 3.9, "normal to the ac plane": "over 50"}, "hole_density_of_states_mass_mₑ": 5.6, "effective_density_of_valence_states_at_300_K_per_cm3": 3.3e+20, "valence_top_at": "zone-boundary point k = (0.5, 0, −0.5)", "distance_to_the_next_valence_band_eV": 0.35}, "structure": {"cell": {"a": 5.147, "b": 6.849, "c": 8.458, "alpha": 67.54, "beta": 86.07, "gamma": 71.05}, "sites": [["K", "2i", 0.0785, 0.2869, 0.3423], ["C", "2i", 0.4343, 0.9216, 0.0014], ["O", "2i", 0.3265, 0.3409, 0.6338], ["O", "2i", 0.3961, 0.8049, 0.5275], ["N", "2i", 0.1921, 0.6953, 0.0862], ["N", "2i", 0.223, 0.8598, 0.2814], ["N", "2i", 0.2703, 0.7138, 0.9338], ["N", "2i", 0.2941, 0.8243, 0.1325], ["N", "2i", 0.423, 0.8505, 0.8777], ["N", "2i", 0.4422, 0.7683, 0.3925]], "relaxed_in": "r²SCAN", "starting_structure": "a calculated one from the Materials Cloud three-dimensional crystals database, as copied in the data set Massive Atomic Diversity"}, "ground_state": {"method": "r²SCAN", "program": "dft", "energy_above_hull_meV_per_atom": 694, "magnetic_order": "none"}, "notes_on_the_results": {"notes": ["Holes, whose edge lies at the zone-boundary point k = (0.5, 0, −0.5): 1.60 mₑ at 6° from [101], 3.85 at 29° from a and 120 normal to the ac plane, with a harmonic mean of 3.36. Their density-of-states mass, with all bands and valleys, is 5.62 mₑ. At the edge's own wavevector, the next band lies 0.52 eV lower. Among the states within 0.1 eV of the edge, that vertical distance falls to about 0.35 eV."], "on_the_method": {"known_error": "We have no test on bands as narrow as its electrons' and holes', whose masses depend strongly on the functional, and whose real carriers often hop as small polarons."}}, "run_times": {"this_property": ["r²SCAN single point with band energies, 4 runs (20 atoms, 48 k-points): from 12 s (bands at 122 k-points) to 19 s (bands at 292 k-points) on 16 vCPUs (Intel Xeon), summing to 62 s.", "BoltzTraP2, band interpolation and Boltzmann transport (20 atoms, 3 bands, 382 irreducible k-points): 4 s on 4 vCPUs (AMD EPYC).", "Together these used 17 vCPU-minutes."]}}